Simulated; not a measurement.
{"formula": "Sr2Bi2O5", "space_group": "Pnma", "property": "relaxed structure and ground state", "method": {"name": "RPBE", "program": "dft", "in_general": "The crystal is relaxed with density functional theory in a plane-wave PAW code, using RPBE, a GGA functional, with spin. DFT starts from a learned potential's guess (PET-MAD or PET-OMat) where that lies near the starting structure, and from the starting structure too where the guess goes far. A few collinear magnetic orders are tried wherever a moment survives, and the relaxation keeps the starting symmetry unless such an order lowers it. All this is at 0 K, for perfectly ordered crystals, without zero-point energy, spin–orbit coupling, a Hubbard U or long-range dispersion forces.", "caveats": ["Spin–orbit coupling, which is left out, may narrow this gap. In our tests on 266 insulators with bismuth, pooled over methods from PBE and r²SCAN to hybrids and G₀W₀, it took 0.45 eV off the gap in the median, and up to 1.7.", "It has also been described in Cmcm. This is the ordered structure in its subgroup Pnma."]}, "values": {"volume_Å3_per_atom": 25.66, "density_g_per_cm3": 4.84, "formation_energy_eV_per_atom": -1.849, "band_gap_eV": 2.64, "least_direct_gap_eV": 2.64, "magnetic_order": "none"}, "structure": {"cell": {"a": 18.92, "b": 6.2, "c": 7.876}, "sites": [["Sr", "4c", 0.0452, 0.25, 0.1245], ["Sr", "4c", 0.0416, 0.25, 0.6254], ["Bi", "4c", 0.3536, 0.25, 0.3695], ["Bi", "4c", 0.3518, 0.25, 0.8781], ["O", "4c", 0.3168, 0.25, 0.6232], ["O", "8d", 0.0715, 0.508, 0.3761], ["O", "8d", 0.0699, 0.5081, 0.874]], "relaxed_in": "RPBE", "starting_structure": "a calculated one from the Materials Project", "before_relaxation": {"space_group": "Pnma", "cell": {"a": 14.326, "b": 6.208, "c": 7.675}, "sites": [["Sr", "4c", 0.0527, 0.25, 0.123], ["Sr", "4c", 0.0654, 0.25, 0.6266], ["Bi", "4c", 0.3068, 0.25, 0.3675], ["Bi", "4c", 0.314, 0.25, 0.884], ["O", "4c", 0.2551, 0.25, 0.6278], ["O", "8d", 0.0874, 0.5091, 0.3671], ["O", "8d", 0.0938, 0.5101, 0.882]]}}, "notes_on_the_results": {"notes": ["Relaxed Sr₂Bi₂O₅: space group Pnma, 36 atoms in the primitive cell, 25.66 Å³ per atom, 4.84 g/cm³", "Neighbours: Sr1 and Sr2 have 6 O at 2.58 to 2.64 Å [distorted SrO₆ trigonal prism]. Bi1 and Bi2 have 3 O at 2.08 to 2.12 Å [BiO₃ trigonal pyramid]. O1 has 2 Bi at 2.11 and 2.12 Å (142° apart). O2 and O3 have 1 Bi at 2.08 to 2.09 Å and 3 Sr at 2.58 to 2.64 Å. The shortest Sr–Bi distance is 3.59 Å, Bi–Bi 3.87 Å and Sr–Sr 3.93 Å.", "The strongest bonds, judged by their lengths, form layers, and the shortest contact between those is Bi–O at 4.85 Å.", "DFT ends in this structure from a learned potential's guess, which lay near the starting structure.", "Formation energy: −1.849 eV per atom, from fcc Sr (space group Fm-3m, ferromagnetic in RPBE, unlike the real metal), rhombohedral Bi (space group R-3m) and O₂ molecules.", "Magnetism: no moments survive from a start with parallel spins.", "Band gap (RPBE): 2.64 eV, direct, at Γ. Spin–orbit coupling, which is left out, may narrow this gap. In our tests on 266 insulators with bismuth, pooled over methods from PBE and r²SCAN to hybrids and G₀W₀, it took 0.45 eV off the gap in the median, and up to 1.7."]}, "run_times": {"this_calculation": ["The learned potential PET-MAD, first guess at the structure, which DFT may not use (36 atoms): 17 s on 4 vCPUs (Intel Xeon).", "RPBE single point (36 atoms, 18 k-points, spin-polarised): 57 s on 4 vCPUs (AMD EPYC).", "RPBE relaxation, 3 runs (36 atoms): from 10 s (12 k-points, 4 steps) to 55 s (18 k-points, 13 steps) on 16 vCPUs (AMD EPYC), summing to 79 s.", "RPBE single point with band energies (36 atoms, 12 k-points, bands at 22 k-points): 14 s on 16 vCPUs (AMD EPYC).", "RPBE single point with band energies (36 atoms, 12 k-points, bands at 4 k-points): 20 s on 4 vCPUs (AMD EPYC).", "Together these used 31 vCPU-minutes."]}}